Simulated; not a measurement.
{"title": "Cr dissolved in hexagonal NbN", "series": ["Cr in conducting nitrides, between the sites", "Cr in conducting nitrides, on a metal's site", "Guests in hexagonal NbN, between the sites", "Guests in hexagonal NbN, on the Nb site"], "method": "Plane-wave PAW DFT in our DFT code, in a neutral periodic cell of the ideal crystal, of fixed size, at 0 K, with no zero-point energy or spin–orbit coupling. The learned potential PET-OMat-S 1.0 proposed starting structures, and gives none of the values. r²SCAN relaxed them with quicker settings: a 2×2×2 k-mesh, a smearing of 0.2 eV, coarser grids, larger cores for a host's late metals, and plane waves that fade out around 390 eV. r²SCAN's energies are single points at those structures, on a 6×6×6 mesh (interpolated from a coarser one) with that cutoff at 510 eV and a search for lower electronic and magnetic states, and are extrapolated from a smearing of 0.1 eV to none. PBEsol, RPBE and optB86b-vdW gave single points on the coarse mesh, with spin only where r²SCAN has moments and with those structures stretched to each one's own lattice, and take r²SCAN's correction for the mesh.", "definitions": "A solution energy is that of putting one guest atom in the crystal, and is positive where that costs energy. The guest comes from body-centred cubic Cr, begun antiferromagnetic, whose atoms' moments, in μB, are 2.5 in r²SCAN, 0.0 in PBEsol, 1.4 in RPBE and 0.8 in optB86b-vdW. A removed host atom goes to a reservoir at either of two limits. Each is where the host meets that pure element (body-centred cubic Nb; N₂ gas) or, if that comes first, where the other element's vacancies cost nothing. Each method has its own limits, which are named as in r²SCAN. These are outer bounds, which ignore antisites, the host's other compounds and any that the guest would form. A relaxation volume is by how much the defect would swell the crystal at a fixed shape (which the bulk modulus also assumes), from the cell's pressure. The strain energy is roughly what that swelling would take off the solution energy, and hasn't been taken off. A route's highest saddle includes the making of any vacancy, and so is its activation energy in equilibrium, along its easiest direction. Routes and sites that aren't listed aren't compared, and may be lower.", "known_errors": "These solution energies haven't been checked against measurements. Interstitials' barriers in compounds haven't been checked against measurements. In compounds, activation energies were on average 51% off the measured ones, and 9 of 10 were too high. That misses our mark for the values. In tests, a final mesh 1.6 times as dense moved 9 solution energies by 0.03 eV on average (0.9% of their size, and 0.06 eV at most). Cells of twice the size moved 15 solution energies by 0.05 eV on average (1.4% of their size, and 0.19 eV at most). VASP in our DFT code's place moved 9 solution energies by 0.01 eV on average (0.3% of their size, and 0.03 eV at most).", "host": {"name": "hexagonal NbN", "structure": "WC type", "space_group": "P-6m2 (187)", "r²SCAN lattice constants, Å": [2.953, 2.953, 2.876], "r²SCAN bulk modulus, GPa": 332, "supercell": "128 sites, at least 11.5 Å from their images", "formation energy, eV per atom": {"r²SCAN": -1.33, "PBEsol": -1.33, "RPBE": -0.95, "optB86b-vdW": -1.34}, "r²SCAN mean Bader charges, e": {"Nb": 1.59, "N": -1.59}, "r²SCAN chemical potentials, in eV from the pure elements'": {"Nb-rich": {"Nb": 0.0, "N": -2.66}, "N-rich": {"Nb": -2.66, "N": 0.0}}}, "sites": {"on the Nb site": {"solution energy, eV": {"against pure Nb": {"r²SCAN": 2.24, "PBEsol": 1.87, "RPBE": 1.81, "optB86b-vdW": 1.87}, "Nb-rich": {"r²SCAN": 2.24, "PBEsol": 1.87, "RPBE": 1.81, "optB86b-vdW": 1.87}, "N-rich": {"r²SCAN": -0.42, "PBEsol": -0.79, "RPBE": -0.1, "optB86b-vdW": -0.81}}, "agreement": "r²SCAN, PBEsol, RPBE and optB86b-vdW put its value against pure Nb from 1.81 to 2.24 eV, a spread of 19% of r²SCAN's value.", "in r²SCAN": {"guest's nearest atoms' distances, Å": {"N": [2.19, 2.19, 2.19, 2.19, 2.19, 2.19], "Nb": [2.84, 2.84]}, "guest's Bader charge, e": 1.08, "guest's Bader volume, Å³": 9.8, "guest's moment, μB": 0.57, "relaxation volume, Å³": -5.0, "those distances in the perfect crystal, Å": {"N": [2.23, 2.23, 2.23, 2.23, 2.23, 2.23], "Nb": [2.88, 2.88]}, "guest's distance from the site, Å": 0.0, "largest move of a host atom, Å": 0.04, "strain energy of the fixed cell, eV": 0.02, "atoms around the guest (x y z from it, Å)": "N 1.46 -0.84 1.40; N -1.46 -0.84 1.40; N 0.00 1.68 -1.40; N 0.00 1.68 1.40; N 1.46 -0.84 -1.40; N -1.46 -0.84 -1.40; Nb 0.00 0.00 2.84; Nb 0.00 0.00 -2.84; Nb 1.47 -2.53 0.00; Nb 2.93 -0.01 0.00; Nb -1.47 -2.53 0.00; Nb 1.46 2.54 0.00; Nb -2.93 -0.01 0.00; Nb -1.46 2.54 0.00"}}, "added, as an interstitial": {"solution energy, eV": {"r²SCAN": 7.82, "PBEsol": 7.59, "RPBE": 7.32, "optB86b-vdW": 7.44}, "agreement": "r²SCAN, PBEsol, RPBE and optB86b-vdW put it from 7.32 to 7.82 eV, a spread of 6% of r²SCAN's value.", "in r²SCAN": {"form": "The guest lies off the sites, 1.38 Å from the nearest.", "guest's nearest atoms' distances, Å": {"N": [1.71, 2.0, 2.0]}, "guest's Bader charge, e": 0.23, "guest's Bader volume, Å³": 8.7, "guest's moment, μB": 0.0, "relaxation volume, Å³": 16.7, "atoms around the guest (x y z from it, Å)": "N 1.49 0.84 0.00; N -1.88 0.66 0.00; N -0.37 -1.96 0.00; Nb -0.38 1.64 -1.53; Nb -0.38 1.64 1.53; Nb 1.23 -1.14 -1.53; Nb 1.23 -1.14 1.53; Nb -1.83 -1.06 -1.46; Nb -1.83 -1.06 1.46; N 1.20 0.69 -2.90; N 1.20 0.69 2.90; N -0.31 3.26 0.00; N 2.67 -1.90 0.00; Nb 2.72 1.57 -1.47; Nb 2.72 1.57 1.47; N -1.79 0.70 -2.90; N -1.79 0.70 2.90; N -0.29 -1.90 -2.90; N -0.29 -1.90 2.90", "strain energy of the fixed cell, eV": 0.21}}}, "compared": {"Nb-rich": {"lowest of these sites": {"r²SCAN": "Nb site", "PBEsol": "Nb site", "RPBE": "Nb site", "optB86b-vdW": "Nb site"}, "each route's highest saddle over the guest on its lowest site, eV": {"as an interstitial": {"r²SCAN": 8.35, "PBEsol": 8.63, "RPBE": 8.26, "optB86b-vdW": 8.47}, "by Nb vacancies": {"r²SCAN": 5.9, "PBEsol": 6.67, "RPBE": 5.57, "optB86b-vdW": 6.59}}, "lowest of these routes": {"r²SCAN": "by Nb vacancies", "PBEsol": "by Nb vacancies", "RPBE": "by Nb vacancies", "optB86b-vdW": "by Nb vacancies"}}, "N-rich": {"lowest of these sites": {"r²SCAN": "Nb site", "PBEsol": "Nb site", "RPBE": "Nb site", "optB86b-vdW": "Nb site"}, "each route's highest saddle over the guest on its lowest site, eV": {"as an interstitial": {"r²SCAN": 11.01, "PBEsol": 11.29, "RPBE": 10.17, "optB86b-vdW": 11.14}, "by Nb vacancies": {"r²SCAN": 3.24, "PBEsol": 4.01, "RPBE": 3.66, "optB86b-vdW": 3.92}}, "lowest of these routes": {"r²SCAN": "by Nb vacancies", "PBEsol": "by Nb vacancies", "RPBE": "by Nb vacancies", "optB86b-vdW": "by Nb vacancies"}}}, "run_times": ["r²SCAN relaxation of the perfect supercell, in our DFT code (128 atoms): 78 s on 16 vCPUs (AMD EPYC).", "r²SCAN single points at the full cutoff, on the fine mesh with a search for lower electronic states, and on the coarse mesh, in our DFT code (128 atoms): 542 s on 16 vCPUs (AMD EPYC).", "single points in PBEsol, RPBE, optB86b-vdW, in our DFT code (128 atoms): 111 s on 8 vCPUs (AMD EPYC).", "relaxations of a reference crystal or molecule in each functional, in our DFT code, 8 runs (1 to 2 atoms): 7 to 24 s each on 8 vCPUs (AMD EPYC).", "a search for single sites' forms with the learned potential PET-OMat-S 1.0, which only proposes structures (128 atoms): 51 s on 4 vCPUs (Intel Xeon).", "r²SCAN relaxations of one site, in our DFT code (128 atoms): 669 s on 8 vCPUs (Intel Xeon 6975P-C).", "r²SCAN single points at the full cutoff, on the fine mesh with a search for lower electronic states, and on the coarse mesh, in our DFT code, 4 runs (128 to 129 atoms): 32 to 44 s each on one H100.", "single points in PBEsol, RPBE, optB86b-vdW, in our DFT code, 2 runs (128 to 129 atoms): 25 to 56 s each on one H100.", "a search for forms and paths with the learned potential PET-OMat-S 1.0, which only proposes structures (129 atoms): 1,854 s on 8 vCPUs (Intel Xeon).", "a stretch of the search for the lowest path, which is many r²SCAN relaxations and elastic bands, in our DFT code (129 atoms): 1,785 s on one H100."]}